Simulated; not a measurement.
{"material": "amorphous SiO₂/largely crystalline HfO₂ with an oxide layer of 75% Ti and 25% Y", "family": "dipole layers between amorphous silica and largely crystalline hafnia", "design": {"dopant": "Ti", "codopant": "Y", "share": 25}, "added_cations_1e14_per_cm2": {"Ti": 5.44, "Y": 1.81}, "method": "Learned potentials made this structure. NEP89 quenched the two films, and PET-MAD relaxed them, and then, with every mass set to 25 u, melted the middle of the stack at 5000 K, held it at 3200 K for 4.5 ps, cooled it to 1400 K in 9 ps and then to 100 K, and relaxed it. r²SCAN at 500 eV (PAW, Γ point, dipole correction) then relaxed it for up to 12 steps, towards 0.12 eV/Å. Atoms tagged 0 stayed where the potentials put them, and those tagged 2 moved as one body. The undoped stacks' and crystalline oxides' values were calculated beforehand in the DFT code, with the same PAW files. A threshold shift is the vacuum step of a blank, which is the same stack with a layer of HfO₂, less this stack's.", "check_against_measurements": "This method missed its check: for six elements, differences between mean shifts were 0.32 V off, where 0.25 was allowed and predicting no change gives 0.44. That supports a large change's direction, and not its size. The other quantities are unchecked. Measured with Ti alone, in other stacks: about +0.25 V for 1 nm of its oxide (Maeng et al., Applied Physics Letters 96, 082905, 2010). Measured with Y alone, in other stacks: −0.14 V for 0.1 nm of its oxide, and −0.22 V for 0.7 nm (Zheng et al., IEEE Transactions on Electron Devices, 2022).", "limits": "There is no silicon channel, gate metal or fixed charge, and the layer was put at the interface by hand. The potentials have no explicit long-range electrostatics. PET-MAD's energies favour large dipoles more than r²SCAN's do, so it probably exaggerates differences between layers. The slab's free faces can set its gap. The melt's height is fixed by an assumed volume for each oxide, which the added thickness mostly repeats.", "note": "This is one small glass. Its step scatters from glass to glass by 0.6 to 1.2 V, depending on the layer, so only the mean of many is a prediction. A state's shares are as the DFT code divides it among the atoms, and another division would give other shares.", "zero_of_the_shifts": "The blank only adds HfO₂ to HfO₂, which should shift nothing, yet its vacuum step lies 0.26 ± 0.05 V from that of the stack with no layer, for an unknown cause. So the zero of these shifts is unsure by about that much, and those from the blank were mostly more negative than the measured ones. This layer's mean shift is negative from the blank and positive from the stack with no layer, so the calculation doesn't show which way it moves a threshold.", "threshold_shift_of_all_cells_V": {"mean": -0.105, "standard_error": 0.063, "cells": 127, "mean_from_the_stack_with_no_layer": 0.158}, "r2SCAN": {"vacuum_step_hafnia_less_silica_eV": -0.772, "slab_gap_eV": 2.333, "highest_filled_state_shares": {"O": 0.95, "Si": 0.0, "Hf": 0.05, "Ti": 0.0, "Y": 0.0}, "lowest_empty_state_shares": {"O": 0.19, "Si": 0.01, "Hf": 0.01, "Ti": 0.78, "Y": 0.0}, "threshold_shift_V": -0.33, "largest_force_left_eV_per_angstrom": 0.106, "dopants": {"Ti": {"effective_coordination_number": 4.39, "oxygen_bond_angstrom": 1.891, "share_of_its_oxygens_on_Si": 0.24, "share_of_its_oxygens_on_Hf": 0.68}, "Y": {"effective_coordination_number": 5.47, "oxygen_bond_angstrom": 2.267, "share_of_its_oxygens_on_Si": 0.36, "share_of_its_oxygens_on_Hf": 0.55}}, "Si_O_Si_bridges": 41, "oxygens_on_one_Si": 14, "O_O_bonds": 0}, "structure_from_the_learned_potentials": {"cell_angstrom": [10.5, 10.5, 29.0], "elements": "O Si O Si O O Si Si O Si O Si O O O O Si O O O O Si Si O O O Si O O O O O Si O O O O Si O O O O Si O O Si Si Si O O O Si O O Si O O O O O O Si Si O O O O O Si Si Si Si O O O O O Hf O Hf O Hf O O O O Hf O O O Hf O O O Hf Hf O O O O O Hf O O O Hf O O O O O Hf Hf Hf Hf Hf Hf O O Hf O O O O Hf Hf O Hf O O Hf O Hf O O O O Hf Hf Hf O O O O Ti Ti Ti O O O O Y Ti O Y Ti Ti O O O O O O O O O O", "tags": "11000111100000111010100001100110101010001001010000001100100111111111110012121112111122121221121111122122122212211212212221221212222211112212121111111111111111111111111", "positions_angstrom": [[1.818, 8.374, 13.317], [6.706, 1.168, 10.634], [5.775, 4.204, 5.569], [0.482, 7.724, 6.212], [7.397, 4.171, 7.579], [2.742, 3.625, 10.009], [4.156, 0.266, 11.746], [4.096, 6.678, 11.629], [4.579, 6.773, 13.263], [7.151, 4.893, 6.132], [1.87, 5.605, 8.448], [2.647, 4.184, 8.458], [4.549, 8.046, 6.47], [10.038, 4.964, 7.444], [6.847, 2.449, 9.638], [7.584, 5.238, 9.984], [6.522, 6.427, 9.756], [0.224, 9.252, 5.668], [7.484, 7.746, 9.839], [6.677, 8.81, 7.583], [5.368, 1.325, 11.506], [1.114, 0.074, 6.121], [10.056, 5.0, 5.813], [2.691, 8.866, 8.374], [0.391, 0.531, 7.489], [1.099, 3.976, 12.185], [2.636, 4.009, 11.598], [0.072, 7.45, 7.788], [1.223, 1.496, 5.34], [10.177, 5.833, 9.949], [1.416, 10.297, 14.896], [8.544, 4.627, 5.308], [2.758, 9.087, 9.973], [0.797, 4.043, 5.332], [2.747, 0.647, 12.411], [3.434, 2.932, 5.624], [6.856, 10.279, 9.811], [5.918, 7.465, 7.101], [4.088, 4.281, 7.723], [10.306, 6.548, 5.33], [9.629, 9.865, 13.429], [8.363, 1.619, 7.674], [0.286, 5.98, 8.468], [9.238, 3.58, 11.038], [2.669, 10.062, 6.174], [5.252, 5.663, 14.392], [9.507, 0.617, 8.296], [7.537, 9.067, 8.929], [5.611, 6.534, 8.394], [2.092, 7.518, 6.16], [8.942, 9.605, 8.401], [4.738, 3.371, 6.526], [7.992, 1.325, 11.634], [9.834, 1.278, 9.722], [7.131, 2.637, 8.064], [1.788, 3.089, 7.586], [8.822, 6.027, 12.207], [5.706, 2.26, 7.297], [6.842, 6.506, 6.164], [2.981, 5.568, 11.671], [3.822, 10.284, 10.226], [9.36, 1.971, 11.073], [1.847, 8.748, 14.888], [5.509, 6.267, 10.992], [3.56, 3.22, 12.666], [3.475, 7.858, 10.777], [7.324, 0.829, 14.894], [1.339, 9.392, 10.694], [0.466, 2.821, 13.117], [8.974, 5.172, 10.815], [1.808, 2.898, 5.948], [3.081, 8.616, 6.808], [2.171, 0.184, 20.079], [2.173, 9.075, 23.688], [2.107, 5.585, 19.973], [5.673, 9.073, 23.684], [3.402, 8.533, 15.45], [0.369, 6.687, 19.444], [7.712, 8.636, 18.265], [3.924, 2.675, 23.25], [7.684, 3.241, 19.168], [3.937, 1.047, 19.562], [9.293, 5.472, 14.886], [5.677, 6.792, 15.471], [3.926, 4.145, 21.859], [7.425, 4.144, 21.868], [9.058, 4.351, 18.274], [2.182, 6.632, 23.632], [0.905, 7.758, 15.759], [0.423, 4.148, 21.871], [7.422, 2.671, 23.254], [0.299, 3.38, 18.837], [5.749, 0.155, 20.088], [9.172, 6.631, 23.639], [3.928, 6.398, 19.504], [5.302, 8.57, 14.246], [2.865, 7.928, 18.639], [7.186, 8.218, 13.56], [5.32, 7.346, 18.115], [2.177, 3.824, 23.68], [7.427, 1.418, 21.668], [9.217, 9.893, 18.24], [3.931, 6.673, 21.674], [0.416, 1.422, 21.673], [2.585, 2.548, 19.158], [5.676, 5.262, 22.156], [0.421, 9.393, 21.874], [7.426, 6.671, 21.677], [4.3, 0.182, 17.708], [3.922, 9.393, 21.867], [9.171, 3.822, 23.688], [0.718, 1.583, 19.606], [5.934, 0.954, 16.372], [3.924, 7.924, 23.26], [1.073, 10.068, 12.558], [0.423, 7.926, 23.267], [9.173, 5.263, 22.164], [10.397, 8.523, 19.069], [5.674, 1.379, 23.62], [7.423, 7.923, 23.264], [3.922, 1.418, 21.668], [9.119, 0.625, 19.91], [7.425, 9.39, 21.869], [5.675, 6.629, 23.633], [5.781, 4.104, 18.308], [0.422, 2.675, 23.258], [6.164, 2.922, 16.567], [5.674, 0.007, 22.151], [0.425, 6.674, 21.682], [9.171, 9.074, 23.692], [2.172, 0.01, 22.156], [5.671, 3.821, 23.68], [7.175, 7.239, 17.103], [2.191, 3.137, 16.475], [0.443, 0.653, 17.919], [5.4, 2.408, 19.246], [2.171, 1.383, 23.624], [9.172, 0.011, 22.157], [4.106, 8.729, 17.362], [2.176, 5.264, 22.158], [7.343, 0.752, 17.942], [9.169, 1.38, 23.631], [9.411, 5.456, 19.991], [5.581, 5.296, 19.975], [8.43, 9.714, 14.686], [10.196, 6.486, 16.16], [8.113, 6.535, 13.805], [7.205, 5.185, 17.361], [8.558, 7.717, 15.463], [3.827, 4.849, 18.065], [9.619, 2.86, 13.956], [0.348, 1.552, 15.959], [7.142, 1.444, 19.614], [0.825, 5.551, 17.545], [7.88, 3.377, 15.111], [2.07, 4.012, 18.0], [3.388, 2.879, 14.524], [4.389, 1.543, 15.028], [9.347, 10.198, 16.172], [1.572, 2.361, 14.19], [4.795, 9.632, 12.727], [9.294, 3.136, 16.656], [5.906, 9.297, 16.038], [9.163, 6.518, 17.659], [0.137, 1.575, 12.048], [6.744, 5.149, 13.889], [4.252, 4.541, 14.865]]}, "structure_after_r2SCAN": {"cell_angstrom": [10.5, 10.5, 29.0], "elements": "O Si O Si O O Si Si O Si O Si O O O O Si O O O O Si Si O O O Si O O O O O Si O O O O Si O O O O Si O O Si Si Si O O O Si O O Si O O O O O O Si Si O O O O O Si Si Si Si O O O O O Hf O Hf O Hf O O O O Hf O O O Hf O O O Hf Hf O O O O O Hf O O O Hf O O O O O Hf Hf Hf Hf Hf Hf O O Hf O O O O Hf Hf O Hf O O Hf O Hf O O O O Hf Hf Hf O O O O Ti Ti Ti O O O O Y Ti O Y Ti Ti O O O O O O O O O O", "tags": "11000111100000111010100001100110101010001001010000001100100111111111110012121112111122121221121111122122122212211212212221221212222211112212121111111111111111111111111", "positions_angstrom": [[1.895, 8.462, 13.312], [6.742, 1.184, 10.629], [5.775, 4.204, 5.569], [0.482, 7.724, 6.212], [7.397, 4.171, 7.579], [2.794, 3.666, 10.007], [4.176, 0.36, 11.695], [4.156, 6.744, 11.631], [4.654, 6.905, 13.253], [7.151, 4.893, 6.132], [1.87, 5.605, 8.448], [2.647, 4.184, 8.458], [4.549, 8.046, 6.47], [10.038, 4.964, 7.444], [6.877, 2.465, 9.634], [7.601, 5.232, 9.937], [6.533, 6.419, 9.749], [0.224, 9.252, 5.668], [7.485, 7.745, 9.832], [6.677, 8.81, 7.583], [5.399, 1.404, 11.474], [1.114, 0.074, 6.121], [10.056, 5.0, 5.813], [2.691, 8.866, 8.374], [0.391, 0.531, 7.489], [1.137, 4.055, 12.108], [2.69, 4.089, 11.586], [0.072, 7.45, 7.788], [1.223, 1.496, 5.34], [10.192, 5.842, 9.94], [1.492, 10.482, 14.748], [8.544, 4.627, 5.308], [2.819, 9.13, 9.958], [0.797, 4.043, 5.332], [2.769, 0.766, 12.336], [3.434, 2.932, 5.624], [6.866, 10.285, 9.811], [5.918, 7.465, 7.101], [4.088, 4.281, 7.723], [10.306, 6.548, 5.33], [9.701, 9.833, 13.283], [8.363, 1.619, 7.674], [0.286, 5.98, 8.468], [9.259, 3.585, 10.993], [2.669, 10.062, 6.174], [5.344, 5.85, 14.411], [9.507, 0.617, 8.296], [7.537, 9.067, 8.929], [5.611, 6.534, 8.394], [2.092, 7.518, 6.16], [8.942, 9.605, 8.401], [4.738, 3.371, 6.526], [8.03, 1.321, 11.622], [9.861, 1.264, 9.726], [7.131, 2.637, 8.064], [1.788, 3.089, 7.586], [8.86, 6.046, 12.135], [5.706, 2.26, 7.297], [6.842, 6.506, 6.164], [3.018, 5.657, 11.671], [3.852, 10.359, 10.176], [9.393, 1.98, 11.075], [1.964, 8.949, 14.847], [5.546, 6.246, 11.0], [3.629, 3.318, 12.647], [3.598, 7.935, 10.754], [7.369, 0.741, 14.759], [1.396, 9.402, 10.669], [0.512, 2.943, 13.089], [8.985, 5.166, 10.772], [1.808, 2.898, 5.948], [3.081, 8.616, 6.808], [2.554, 0.324, 19.993], [2.589, 9.24, 23.604], [2.509, 5.649, 19.917], [6.089, 9.238, 23.6], [3.52, 8.805, 15.397], [0.867, 6.908, 19.4], [8.001, 8.802, 18.169], [4.34, 2.841, 23.166], [8.029, 3.437, 19.06], [4.315, 1.199, 19.501], [9.541, 5.712, 14.789], [5.608, 6.977, 15.53], [4.342, 4.31, 21.776], [7.841, 4.309, 21.784], [9.442, 4.569, 18.247], [2.598, 6.798, 23.549], [1.067, 8.026, 15.834], [0.839, 4.313, 21.788], [7.839, 2.836, 23.171], [0.638, 3.507, 18.779], [6.142, 0.327, 20.005], [9.589, 6.796, 23.556], [4.308, 6.504, 19.446], [5.404, 8.729, 14.209], [3.043, 7.933, 18.576], [7.235, 8.281, 13.479], [5.575, 7.566, 18.134], [2.593, 3.989, 23.596], [7.843, 1.584, 21.585], [9.531, 10.031, 18.138], [4.348, 6.839, 21.59], [0.832, 1.587, 21.59], [2.936, 2.673, 19.042], [6.092, 5.428, 22.072], [0.837, 9.559, 21.791], [7.842, 6.837, 21.594], [4.557, 0.261, 17.68], [4.338, 9.559, 21.784], [9.587, 3.988, 23.604], [1.076, 1.69, 19.504], [6.143, 1.051, 16.304], [4.341, 8.09, 23.177], [1.121, 10.131, 12.499], [0.839, 8.092, 23.184], [9.589, 5.429, 22.08], [10.709, 8.67, 18.956], [6.09, 1.545, 23.536], [7.839, 8.089, 23.18], [4.338, 1.584, 21.585], [9.495, 0.768, 19.803], [7.841, 9.556, 21.786], [6.091, 6.795, 23.55], [6.129, 4.245, 18.196], [0.838, 2.841, 23.174], [6.431, 3.018, 16.474], [6.09, 0.172, 22.067], [0.841, 6.84, 21.599], [9.587, 9.24, 23.608], [2.588, 0.176, 22.073], [6.087, 3.987, 23.597], [7.374, 7.445, 17.025], [2.477, 3.312, 16.397], [0.772, 0.776, 17.809], [5.758, 2.55, 19.135], [2.588, 1.549, 23.541], [9.588, 0.176, 22.074], [4.276, 8.827, 17.304], [2.592, 5.429, 22.074], [7.66, 0.93, 17.837], [9.585, 1.546, 23.547], [9.87, 5.678, 19.9], [5.978, 5.435, 19.865], [8.59, 9.803, 14.645], [10.448, 6.635, 16.124], [8.283, 6.737, 13.709], [7.46, 5.32, 17.115], [8.667, 7.907, 15.383], [4.173, 4.981, 17.987], [9.652, 3.015, 13.908], [0.508, 1.731, 15.905], [7.506, 1.617, 19.513], [1.081, 5.709, 17.504], [8.094, 3.8, 15.2], [2.397, 4.148, 17.948], [3.518, 2.996, 14.519], [4.533, 1.658, 15.037], [9.557, 10.401, 16.068], [1.648, 2.572, 14.166], [4.813, 9.732, 12.684], [9.622, 3.397, 16.601], [6.062, 9.358, 16.042], [9.353, 6.66, 17.53], [0.172, 1.65, 12.069], [6.89, 5.45, 13.964], [4.452, 4.62, 14.811]]}, "run_times": ["melt and quench of 2 cells with the learned potential PET-MAD, 64 runs (167 atoms): 3,027 to 7,310 s each on 4 vCPUs (AMD EPYC, Intel Xeon).", "r²SCAN relaxation, 128 runs (167 atoms): 113 to 884 s each on 16 vCPUs (AMD EPYC, Intel Xeon).", "HSE06 single point, 4 runs (167 atoms): 478 to 940 s each on 16 vCPUs (AMD EPYC, Intel Xeon)."]}